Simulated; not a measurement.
{"formula": "NaPuW2O8", "space_group": "I-4", "property": "magnetic ordering temperature, exchange couplings and magnons", "method": {"name": "r²SCAN+U (U = 1 eV on Pu and 3 eV on W) fit to collinear orders' energies, with a classical Monte Carlo", "program": "The DFT code and UppASD 6.0.2", "known_error": "Our tests had too few crystals with such spins to give its error."}, "notes": ["These values belong to the calculated collinear order, which may well not be the real one, and another order would have others.", "The couplings are from the energies of collinear orders, with the relaxed crystal held. 6 runs were made, in cells of up to 24 atoms. The k-meshes have 32 to 36 points. The order's distortion, which is averaged out of the structure, is left out of these runs too. It lowers the calculated order, so the model can understate that order's stability and its ordering temperature.", "The Curie–Weiss temperature is much rougher than an ordering temperature, and can have the wrong sign where couplings compete.", "With the same couplings, quantum spins S would have mean-field and Curie–Weiss temperatures (S + 1)/S times as large as these classical ones.", "With a U the couplings and magnons may still be too strong. Classical spins order too low, which can hide that in the temperature.", "The remaining notes are on the crystal's structure and ground state.", "With spin–orbit coupling a gap in r²SCAN+U is usually too narrow, so it needn't be nearer the real one than the gap without.", "r²SCAN+U can choose the wrong magnetic order, or give one to a crystal that really has none."], "caution": "The crystal's structure or ground state is in some doubt; see the notes after the results.", "structure": {"cell": {"a": 5.308, "c": 11.389}, "sites": [["Na", "2a", 0, 0, 0], ["Pu", "2c", 0, 0.5, 0.25], ["W", "2b", 0, 0, 0.5], ["W", "2d", 0, 0.5, 0.75], ["O", "8g", 0.1484, 0.2361, 0.4116], ["O", "8g", 0.1572, 0.7376, 0.8343]], "relaxed_in": "r²SCAN+U (U = 1 eV on Pu and 3 eV on W)", "starting_structure": "a calculated one from the Open Quantum Materials Database"}, "values": {"curie_temperature_K": null}, "ground_state": {"method": "r²SCAN+U", "program": "dft", "energy_above_hull_meV_per_atom": 0, "magnetic_order": "ferromagnetic", "kind_of_order_is_decided_in_this_method": false}, "notes_on_the_results": {"notes": ["Because of the f moments of Pu, none of the figures below is given as a value.", "They are fitted to E = −Σ J e·e over pairs of unit vectors, so a positive J favours parallel spins. There are 3 couplings, out to 7.5 Å, which take in those of longer bonds. They have as many terms as there are energies, so nothing tests the fit. The spins are Pu 5.0 μB, by the orders' net moments. Spin–orbit coupling is left out, and the functional describes the f moments of Pu badly, so what follows may be far from the truth.", "The chief couplings in meV, each with the first atom's number of such neighbours: Pu–Pu +0.07 (4 at 5.31 Å), +0.02 (8 at 6.82 Å), +0.05 (4 at 7.51 Å).", "All of one atom's couplings add up to: Pu +0.63 meV.", "In the model this order is stable against every small turn, so no spiral, canting or other order lies lower.", "In a classical Monte Carlo (UppASD) it orders at 2.0 K, against 2.5 K in mean field. The Curie–Weiss temperature is +2.5 K for these classical spins.", "Magnons, by UppASD's linear spin-wave theory without anisotropy: their band is 0.33 meV wide, and the stiffness D of ħω = Dq² is 1.7 meV Å², the geometric mean of three principal values that run from 1.1 to 2.1. That is an exchange stiffness A of 0.02 pJ/m.", "The remaining notes are on the crystal's structure and ground state.", "The ground state's moments on plutonium are the spins alone, without the orbital moments that spin–orbit coupling brings. The real moments on plutonium, and their order, may be quite different, or they may vanish.", "The magnetic order is undecided, since the lowest states are too close to rank with confidence.", "The gap depends on the order: in r²SCAN+U and on the same k-points, another state, with opposed spins and no net moment, has a gap that is 0.06 eV wider.", "An order of the f orbitals strains the crystal by up to 0.3% and shifts atoms by up to 0.02 Å, which is averaged out in the structure that is given."]}, "run_times": {"this_property": ["r²SCAN+U single point, 4 runs (24 atoms, spin-polarised): from 26 s (32 k-points) to 67 s (36 k-points) on 16 vCPUs, summing to 3.6 min.", "r²SCAN+U single point, 2 runs (24 atoms, 36 k-points, spin-polarised): 1.8 to 1.9 min each on 4 vCPUs (AMD EPYC).", "UppASD, classical Heisenberg Monte Carlo temperature scan with the model's ground state and spin waves (1 spin and 8 couplings per cell, supercells of some thousands of spins): 16 s on 16 vCPUs (Intel Xeon).", "Together these used 76 vCPU-minutes."]}}